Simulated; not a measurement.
{"title": "GeH₄(g) → GeH₃* + H*, at the two atoms of one dimer (bare Si and bare Si) on Si(001)-2×1, with one As atom in the nearest like top site that isn't bonded to the site", "sort": "dissociative adsorption", "process": "epitaxy on Si from the vapour, or its doping, pretreatment or contamination", "equation": "GeH₄(g) → GeH₃* + H*", "surface": "Si(001)-2×1, with one As atom in the nearest like top site that isn't bonded to the site: rows of dimers, eight to a cell. It is clean. The site is the two atoms of one dimer (Si and Si), which are bare. In the equation, * marks a group on the surface.", "molecules": ["germane"], "series": [{"series": "dissociative adsorption, as a guest atom changes (reaction: GeH₄(g) → GeH₃* + H*; crystal: Si; face: (001)-2×1; cover of the other sites: none; at the two atoms of one dimer (bare Si and bare Si))", "what_changes": "a guest atom", "here": "with one As atom in the nearest like top site that isn't bonded to the site"}, {"series": "dissociative adsorption, as the reaction changes (crystal: Si; face: (001)-2×1; cover of the other sites: none; a guest atom: with one As atom in the nearest like top site that isn't bonded to the site; at the two atoms of one dimer (bare Si and bare Si))", "what_changes": "the reaction", "here": "GeH₄(g) → GeH₃* + H*"}], "method": {"slab": "The slab has 7 atomic layers, and was built at the bulk's r²SCAN+rVV10 lattice constants. Its lowest two layers are held, as is the underside's ending of H. The top's reconstruction and cover were chosen, and weren't tested against others. For this record DFT relaxed all but the 64 held atoms of the slab's 144 (Si₁₁₁AsH₃₂), in a periodic cell of 15.37 by 15.37 Å at 90° (2.36 nm²) that is 25 Å high.", "dft": "Plane-wave PAW DFT in our DFT code, with a cutoff of 510 eV (around which the plane waves fade out), the single k-point (0.25, 0.25), Gaussian smearing of 0.02 eV and a dipole correction. Each gas is one molecule in a box, at the same cutoff. Structures were converged on r²SCAN+rVV10's own forces, to 0.03 eV/Å unless a doubt says otherwise, by our optimiser, in which a learned potential only chooses the next point. Each energy is then a single point with a search for lower electronic states, magnetic ones included. The values in HSE06-D3(BJ), rev-vdW-DF2 and RPBE are such single points on r²SCAN+rVV10's structures, and not those methods' own minima or saddles. RPBE has no dispersion term, so can put a state that dispersion binds, as it does a large adsorbed molecule, far too high.", "search": "Paths were searched with the potential PET-MAD (PET-MAD-S 1.6, learned from r²SCAN without spin), with D3(BJ) added. From 2 choices of reacting atoms it relaxed 195 poses with the bonds half made, tried to climb from 9 of them to saddles, and drove the bonds from 20 other starts, and found 13 paths, repeats included. Some of those tries were on this slab with its other bare atoms of group IV capped by H, since the potential can let them catch the fragments. A saddle from there was only a first guess on the bare slab. 3 of the lowest paths were then tried in DFT. The record gives one that runs downhill from the gas if there is one, and otherwise the lowest, preferring those without side reactions. Each saddle has a negative curvature in DFT, and was followed down on both sides. A lower path, or another reaction altogether, may exist. Any barrier between the gas and the path's start wasn't searched for in DFT.", "zero_point_terms": "They are harmonic, from the vibrations of 11 atoms at and around the reacting bonds, with all the others held. Each is for r²SCAN+rVV10's own states, and needn't suit a method whose value is between others.", "warnings": "The optimiser's points go through the program's interface for dynamics, which can warn of a trajectory's energy whenever the search jumps to an unrelated structure. A real change of electronic state at a given structure shows against its single point, and is then listed as a doubt."}, "known_errors": ["This sort of step missed our check against measurements. Against 3 measured activation energies of hydrides' and HCl's sticking on Si(001) and Ge(001), with zero-point terms added and the lowest of our mechanisms for each, r²SCAN+rVV10 was off by 0.33 eV on average (98% of their mean size), and too low in each. On the same structures the error was 0.26 eV (77%) in HSE06-D3(BJ), 0.21 eV (62%) in rev-vdW-DF2, 0.19 eV (57%) in RPBE. An apparent activation energy of sticking is only a rough measure of the saddle's energy from the gas.", "In 94 random steps of this kind, a second search with two to four times the tries found a path more than 0.1 eV lower, or one with no barrier, in 6, where barriers averaged 1.0 eV. Six slower ones hadn't ended, and neither search can find a mechanism that wasn't among its routes.", "On our structures, mostly of non-metals, VASP's single points repeated 133 of r²SCAN+rVV10's barriers to 0.008 eV on average (1% of their mean size), and 159 reaction energies to 0.012 eV (1%). A finer k-mesh moved such values by under 0.01 eV on average (under 1%), and by 0.17 eV at most.", "Energies are electronic ones, extrapolated to no smearing, with no zero-point, thermal or entropy terms and no spin–orbit coupling. They hold for this slab and coverage, and the slab's size wasn't varied for this case."], "reacting_bonds": {"site_and_mechanism": "GeH₃ goes to a surface Si atom and H to the other", "bonds_to_form": ["Ge145–Si11", "H146–Si12"], "bonds_to_break": ["Ge145–H146"]}, "outcome": "One saddle was found on the path.", "values": [{"quantity": "barrier", "definition": "The energy of the saddle less that of the path's start.", "eV": {"r²SCAN+rVV10": 0.32, "HSE06-D3(BJ)": 0.32, "rev-vdW-DF2": 0.35, "RPBE": 0.35}, "agreement": "The slab's 3 methods with dispersion span 0.03 eV, or 9% of r²SCAN+rVV10's value.", "zero_point_term_to_add_eV": {"r²SCAN+rVV10": -0.02}}, {"quantity": "saddle's energy from the gas", "definition": "The energy of the saddle less that of the reactants apart. It's negative where the saddle lies below the gas's level.", "eV": {"r²SCAN+rVV10": -0.08, "HSE06-D3(BJ)": -0.18, "rev-vdW-DF2": -0.01, "RPBE": 0.34}, "agreement": "The slab's 3 methods with dispersion agree on the sign, and span 0.17 eV. RPBE, without dispersion, has the opposite sign to r²SCAN+rVV10.", "zero_point_term_to_add_eV": {"r²SCAN+rVV10": 0.0}}, {"quantity": "reverse barrier", "definition": "The energy of the saddle less that of the path's end.", "eV": {"r²SCAN+rVV10": 2.38, "HSE06-D3(BJ)": 2.35, "rev-vdW-DF2": 2.22, "RPBE": 2.2}, "agreement": "The slab's 3 methods with dispersion span 0.16 eV, or 7% of r²SCAN+rVV10's value.", "zero_point_term_to_add_eV": {"r²SCAN+rVV10": -0.05}}, {"quantity": "adsorption energy", "definition": "The energy of the path's start less that of the reactants apart. It's negative where the gas binds, before it reacts. Only places near the reacting sites were searched.", "eV": {"r²SCAN+rVV10": -0.4, "HSE06-D3(BJ)": -0.49, "rev-vdW-DF2": -0.36, "RPBE": -0.01}, "agreement": "The slab's 3 methods with dispersion agree on the sign, and span 0.13 eV, or 32% of r²SCAN+rVV10's value.", "zero_point_term_to_add_eV": {"r²SCAN+rVV10": 0.03}}, {"quantity": "reaction energy", "definition": "The energy of the path's end less that of the reactants apart. It's negative where the step releases energy. The product is the minimum in which this path ends, and may not be the lowest.", "eV": {"r²SCAN+rVV10": -2.45, "HSE06-D3(BJ)": -2.53, "rev-vdW-DF2": -2.23, "RPBE": -1.85}, "agreement": "The slab's 3 methods with dispersion agree on the sign, and span 0.30 eV, or 12% of r²SCAN+rVV10's value. RPBE, without dispersion, has the same sign as r²SCAN+rVV10.", "zero_point_term_to_add_eV": {"r²SCAN+rVV10": 0.05}}], "rate_constants": {"about": "log₁₀ of rates in s⁻¹ over one saddle at one site, by harmonic transition-state theory. Each takes its method's energies, and r²SCAN+rVV10's quantum vibrations of the atoms that the zero-point terms cover, with those under 50 cm⁻¹ raised to that. The spread is that of the methods with dispersion. It isn't the whole error, since tunnelling, other paths, anharmonic motion and the other atoms' entropy are left out. None is given where a barrier is too low for the theory, or from a molecule that the method binds by under 3kT. They haven't been checked against measurements, and aren't rates of growth or etching.", "tables": [{"of": "From the gas over the saddle. It's for a free site and an ideal gas at 1 Torr, and holds while adsorbed molecules mostly desorb again. None is given where they would mostly fill the site.", "rates": [{"celsius": 400, "log10_per_second": {"r²SCAN+rVV10": 3.0, "HSE06-D3(BJ)": 3.7, "rev-vdW-DF2": 2.4, "RPBE": -0.2}, "spread_in_decades": 1.3}, {"celsius": 600, "log10_per_second": {"r²SCAN+rVV10": 3.0, "HSE06-D3(BJ)": 3.6, "rev-vdW-DF2": 2.6, "RPBE": 0.6}, "spread_in_decades": 1.0}, {"celsius": 800, "log10_per_second": {"r²SCAN+rVV10": 3.1, "HSE06-D3(BJ)": 3.5, "rev-vdW-DF2": 2.7, "RPBE": 1.1}, "spread_in_decades": 0.8}, {"celsius": 1000, "log10_per_second": {"r²SCAN+rVV10": 3.1, "HSE06-D3(BJ)": 3.5, "rev-vdW-DF2": 2.8, "RPBE": 1.5}, "spread_in_decades": 0.7}]}, {"of": "From the path's start over the saddle. The molecule can desorb instead, so this doesn't rank gases by how readily they react.", "rates": [{"celsius": 400, "log10_per_second": {"r²SCAN+rVV10": 9.9, "HSE06-D3(BJ)": 9.9, "rev-vdW-DF2": 9.7, "RPBE": null}, "spread_in_decades": 0.2}, {"celsius": 600, "log10_per_second": {"r²SCAN+rVV10": 10.4, "HSE06-D3(BJ)": 10.4, "rev-vdW-DF2": 10.2, "RPBE": null}, "spread_in_decades": 0.2}, {"celsius": 800, "log10_per_second": {"r²SCAN+rVV10": 10.7, "HSE06-D3(BJ)": 10.8, "rev-vdW-DF2": 10.6, "RPBE": null}, "spread_in_decades": 0.2}, {"celsius": 1000, "log10_per_second": {"r²SCAN+rVV10": 11.0, "HSE06-D3(BJ)": 11.0, "rev-vdW-DF2": 10.8, "RPBE": null}, "spread_in_decades": 0.2}]}, {"of": "Backwards from the path's end over the saddle.", "rates": [{"celsius": 400, "log10_per_second": {"r²SCAN+rVV10": -4.8, "HSE06-D3(BJ)": -4.6, "rev-vdW-DF2": -3.6, "RPBE": -3.4}, "spread_in_decades": 1.2}, {"celsius": 600, "log10_per_second": {"r²SCAN+rVV10": -0.7, "HSE06-D3(BJ)": -0.6, "rev-vdW-DF2": 0.2, "RPBE": 0.3}, "spread_in_decades": 0.9}, {"celsius": 800, "log10_per_second": {"r²SCAN+rVV10": 1.8, "HSE06-D3(BJ)": 1.9, "rev-vdW-DF2": 2.6, "RPBE": 2.7}, "spread_in_decades": 0.8}, {"celsius": 1000, "log10_per_second": {"r²SCAN+rVV10": 3.6, "HSE06-D3(BJ)": 3.7, "rev-vdW-DF2": 4.2, "RPBE": 4.3}, "spread_in_decades": 0.6}]}]}, "notes": ["HSE06-D3(BJ)'s values are less sure, since the program warned of the surface before the step, the path's start, the saddle and the path's end (dispersion reference change)."], "states": {"about": "All of these are r²SCAN+rVV10's, unless a key names another method. An atom's number is its place in the cell, and a bonded neighbour is any atom within about 1.3 times the sum of the covalent radii, which at a saddle can be a mere contact. Energies count from the surface before the step, with any arriving gas far away. An imaginary wavenumber is from DFT's curvature along a direction that the optimiser's model gave, so its size is a lower limit. Stiff vibrations are the harmonic ones above 1300 cm⁻¹, of the atoms around the reacting bonds alone. Bader's charges are left out where their basins were doubtful, and on a slab with covalent bonds between like atoms, where their signs can mislead. Löwdin's are on another scale, and are too positive by the electrons that their orbitals miss, as their mean shows. Atoms' moments are Hirshfeld's. A slab's gap and edges are those of the whole thin slab at its k-points, surface states and underside included, so they aren't the material's own. Those points omit Γ, so they can overstate even the slab's gap, and serve only to compare states. Where a molecule has no bound empty level, its LUMO is a state of its box. The dipole is the whole cell's, and is positive where its positive end is on top.", "in_order": [{"state": "the surface before the step", "is": "a minimum", "bonded_neighbours_Å": {"Si11": "Si12 2.31, Si27 2.38, Si23 2.39", "Si12": "Si11 2.31, Si24 2.33, Si28 2.33"}, "loewdin_charges_e": {"Si11": -0.13, "Si12": 0.23, "mean of all atoms": 0.04}, "moments_muB": {"cell": 1.0, "Si8": 0.56}, "gap_eV": {"r²SCAN+rVV10": 0.6, "HSE06-D3(BJ)": 0.95}, "band_edges_from_the_vacuum_eV": {"r²SCAN+rVV10": {"highest_filled": -5.32, "lowest_empty": -4.72}, "HSE06-D3(BJ)": {"highest_filled": -5.47, "lowest_empty": -4.52}}, "dipole_e_Å": -0.33}, {"state": "the arriving gas", "is": "a molecule of GeH₄", "lengths_Å": {"Ge145–H146": 1.52}, "stiff_vibrations_per_cm": [2165, 2175, 2176, 2176], "bonded_neighbours_Å": {"Ge145": "H146 1.52, H149 1.52, H148 1.52, H147 1.52", "H146": "Ge145 1.52"}, "loewdin_charges_e": {"Ge145": 0.39, "H146": -0.04, "mean of all atoms": 0.04}, "homo_lumo_gap_eV": {"r²SCAN+rVV10": 8.5, "HSE06-D3(BJ)": 8.66}}, {"state": "the path's start", "is": "a minimum", "energy_eV": -0.4, "lengths_Å": {"Ge145–Si11": 3.82, "H146–Si12": 1.8, "Ge145–H146": 1.6}, "stiff_vibrations_per_cm": [1750, 2154, 2200, 2219], "bonded_neighbours_Å": {"Si11": "Si12 2.38, Si27 2.39, Si23 2.40", "Si12": "H146 1.80, Si24 2.34, Si28 2.35, Si11 2.38", "Ge145": "H148 1.51, H149 1.51, H147 1.52, H146 1.60", "H146": "Ge145 1.60, Si12 1.80"}, "loewdin_charges_e": {"Si11": -0.2, "Si12": 0.24, "Ge145": 0.51, "H146": -0.07, "mean of all atoms": 0.04}, "moments_muB": {"cell": 1.0, "Si8": 0.56}, "gap_eV": {"r²SCAN+rVV10": 0.61, "HSE06-D3(BJ)": 0.98}, "dipole_e_Å": 0.12}, {"state": "the saddle", "is": "a saddle", "energy_eV": -0.08, "lengths_Å": {"Ge145–Si11": 3.0, "H146–Si12": 1.59, "Ge145–H146": 1.82}, "angles_deg": {"H146–Ge145–Si11": 76, "Ge145–H146–Si12": 119}, "imaginary_wavenumber_per_cm": 228, "stiff_vibrations_per_cm": [1709, 2073, 2151, 2195], "bonded_neighbours_Å": {"Si11": "Si27 2.38, Si23 2.38, Si12 2.39", "Si12": "H146 1.59, Si24 2.35, Si28 2.35, Si11 2.39, Ge145 2.95", "Ge145": "H149 1.52, H148 1.52, H147 1.54, H146 1.82, Si12 2.95", "H146": "Si12 1.59, Ge145 1.82"}, "loewdin_charges_e": {"Si11": -0.2, "Si12": 0.22, "Ge145": 0.51, "H146": -0.05, "mean of all atoms": 0.04}, "moments_muB": {"cell": 1.0, "Si8": 0.57}, "gap_eV": {"r²SCAN+rVV10": 0.61, "HSE06-D3(BJ)": 0.99}, "dipole_e_Å": 0.06}, {"state": "the path's end", "is": "a minimum", "energy_eV": -2.45, "lengths_Å": {"Ge145–Si11": 2.37, "H146–Si12": 1.49, "Ge145–H146": 4.07}, "stiff_vibrations_per_cm": [2098, 2132, 2146, 2161], "bonded_neighbours_Å": {"Si11": "Si27 2.36, Si23 2.37, Si12 2.41, Ge145 2.37", "Si12": "H146 1.49, Si24 2.36, Si28 2.36, Si11 2.41", "Ge145": "H149 1.52, H147 1.53, H148 1.53, Si11 2.37", "H146": "Si12 1.49"}, "loewdin_charges_e": {"Si11": 0.04, "Si12": 0.16, "Ge145": 0.26, "H146": -0.04, "mean of all atoms": 0.04}, "moments_muB": {"cell": 1.0, "Si8": 0.58}, "gap_eV": {"r²SCAN+rVV10": 0.62, "HSE06-D3(BJ)": 0.99}, "dipole_e_Å": -0.23}]}, "structures": {"about": "Positions in Å of the reacting groups and the atoms that hold them, with the vacuum along +z. The slab is periodic in its plane, so two bonded atoms may be printed a cell apart. The minima and saddles are r²SCAN+rVV10's.", "the path's start": "Si11 8.25 7.64 15.27; Si12 10.55 7.71 14.68; Si23 7.84 5.80 13.79; Si24 11.41 5.75 13.73; Si27 7.79 9.47 13.81; Si28 11.40 9.71 13.78; Ge145 11.16 7.49 17.75; H146 11.50 7.78 16.21; H147 12.53 7.45 18.40; H148 10.29 8.64 18.20; H149 10.45 6.14 17.76", "the saddle": "Si11 8.30 7.64 15.17; Si12 10.65 7.71 14.75; Si23 7.83 5.77 13.77; Si24 11.41 5.73 13.73; Si27 7.77 9.51 13.80; Si28 11.40 9.71 13.78; Ge145 10.00 7.69 17.63; H146 11.19 7.70 16.25; H147 11.34 7.79 18.39; H148 9.20 8.94 17.94; H149 9.39 6.33 17.89", "the path's end": "Si11 8.40 7.65 14.99; Si12 10.81 7.70 15.00; Si23 7.82 5.73 13.74; Si24 11.40 5.78 13.76; Si27 7.79 9.56 13.74; Si28 11.40 9.66 13.81; Ge145 7.32 7.77 17.10; H146 11.34 7.67 16.39; H147 7.76 9.02 17.85; H148 5.81 7.84 16.87; H149 7.62 6.54 17.96"}, "run_times": ["relaxations with the learned potential PET-MAD and D3(BJ) (144 atoms): 76 s on 8 vCPUs (Intel Xeon).", "r²SCAN+rVV10 relaxation in our DFT code, with the learned potential PET-MAD choosing the steps, 8 runs (144 to 149 atoms): 276 to 982 s each on 16 vCPUs (AMD EPYC, Intel Xeon).", "r²SCAN+rVV10 single point in our DFT code, with a search for lower electronic states, 11 runs (144 to 149 atoms): 158 to 511 s each on 16 vCPUs (AMD EPYC, Intel Xeon).", "search for the step's paths with the learned potential PET-MAD and D3(BJ), 2 runs (149 to 162 atoms): 1,762 to 3,185 s each on 16 vCPUs (AMD EPYC).", "r²SCAN+rVV10 relaxation of a molecule in our DFT code, with the learned potential PET-MAD choosing the steps (5 atoms): 18 s on 8 vCPUs (AMD EPYC).", "r²SCAN+rVV10 single point of a molecule in our DFT code, with a search for lower electronic states (5 atoms): 19 s on 8 vCPUs (AMD EPYC).", "r²SCAN+rVV10 search for saddles and their ends in our DFT code, with the learned potential PET-MAD choosing the steps (149 atoms): 3,504 s on 16 vCPUs (AMD EPYC).", "rev-vdW-DF2 single point of a molecule in our DFT code, with a search for lower electronic states (5 atoms): 11 s on 8 vCPUs (AMD EPYC).", "RPBE single point of a molecule in our DFT code, with a search for lower electronic states (5 atoms): 6 s on 8 vCPUs (AMD EPYC).", "HSE06-D3(BJ) single point of a molecule in our DFT code, with a search for lower electronic states (5 atoms): 16 s on 8 vCPUs (AMD EPYC).", "rev-vdW-DF2 single point in our DFT code, with a search for lower electronic states (144 atoms): 174 s on 16 vCPUs (AMD EPYC).", "RPBE single point in our DFT code, with a search for lower electronic states (144 atoms): 87 s on 16 vCPUs (AMD EPYC).", "HSE06-D3(BJ) single point in our DFT code, with a search for lower electronic states (144 atoms): 24 s on one H200.", "rev-vdW-DF2 single points on 3 structures in our DFT code, with a search for lower electronic states (149 atoms): 406 s on 16 vCPUs (AMD EPYC).", "RPBE single points on 3 structures in our DFT code, with a search for lower electronic states (149 atoms): 353 s on 16 vCPUs (AMD EPYC).", "HSE06-D3(BJ) single points on 3 structures in our DFT code, with a search for lower electronic states (149 atoms): 81 s on one H200.", "r²SCAN+rVV10 force constants by finite differences in our DFT code, 4 runs (144 to 149 atoms): 1,019 to 2,116 s each on 16 vCPUs (AMD EPYC).", "r²SCAN+rVV10 force constants by finite differences in our DFT code (5 atoms): 53 s on 8 vCPUs (AMD EPYC)."]}